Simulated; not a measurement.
{"formula": "RbH2PO4", "space_group": "P2_1/c", "property": "effective masses", "method": {"name": "r²SCAN without spin–orbit coupling or phonons, as the bare bands' conductivity masses, averaged over each edge's carriers at 300 K", "program": "The DFT code and BoltzTraP2 26.3.1", "known_error": "We have no test on bands as narrow as its holes', whose masses depend strongly on the functional, and whose real carriers often hop as small polarons, while in our tests the electrons' masses of 12 semiconductors were 8% off HSE06's."}, "notes": ["A carrier's mass is the harmonic mean over directions.", "The distance to the next band is the least at one k-point, among the states within 0.1 eV of the edge.", "A density-of-states mass gives the effective density of states at 300 K, and can lie under the conductivity mass where a band isn't parabolic.", "The remaining notes are on the crystal's structure and ground state.", "The gap in r²SCAN is typically 20 to 30% too narrow, by our tests."], "caution": "The crystal's structure or ground state is in some doubt; see the notes after the results.", "structure": {"cell": {"a": 7.604, "b": 6.19, "c": 9.521, "beta": 108.13}, "sites": [["Rb", "4e", 0.2694, 0.2351, 0.2905], ["H", "2a", 0, 0, 0], ["H", "2c", 0, 0, 0.5], ["H", "4e", 0.3567, 0.7264, 0.3335], ["P", "4e", 0.2365, 0.7458, 0.0188], ["O", "4e", 0.0821, 0.5923, 0.9289], ["O", "4e", 0.1601, 0.5211, 0.5084], ["O", "4e", 0.3254, 0.6689, 0.1751], ["O", "4e", 0.3943, 0.7439, 0.9439]], "relaxed_in": "r²SCAN", "starting_structure": "a calculated one from the Materials Project"}, "values": {"electron_mass_mₑ": 0.51, "electron_masses_by_direction_mₑ": {"at 14° from [10−1]": 0.5, "along b": 0.51, "along [101]": 0.52}, "electron_density_of_states_mass_mₑ": 0.5, "effective_density_of_conduction_states_at_300_K_per_cm3": 9e+18, "conduction_bottom_at": "Γ", "distance_to_the_next_conduction_band_eV": 1.82, "hole_mass_mₑ": 11, "hole_masses_by_direction_mₑ": {"at 4° from [101]": 8.4, "at 18° from [10−1]": 11, "along b": 15}, "hole_density_of_states_mass_mₑ": 8.7, "effective_density_of_valence_states_at_300_K_per_cm3": 6.4e+20, "valence_top_at": "Γ", "distance_to_the_next_valence_band_eV": 0.0}, "ground_state": {"method": "r²SCAN", "program": "dft", "energy_above_hull_meV_per_atom": 9, "magnetic_order": "none"}, "notes_on_the_results": {"notes": ["The remaining notes are on the crystal's structure and ground state.", "The crystal lies 9 meV per atom above another structure of this formula, one from the Materials Project in space group Fdd2."]}, "run_times": {"this_property": ["r²SCAN single point with band energies, 5 runs (32 atoms, 24 k-points): from 15 s (bands at 42 k-points) to 35 s (bands at 320 k-points) on 16 vCPUs (AMD EPYC), summing to 2.0 min.", "BoltzTraP2, band interpolation and Boltzmann transport (32 atoms, 8 bands, 417 irreducible k-points): 4 s on 4 vCPUs (AMD EPYC).", "Together these used 33 vCPU-minutes."]}}